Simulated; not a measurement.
{"formula": "HfCu6Si2", "space_group": "P4/mmm", "property": "orbital make-up of the electronic states", "method": {"name": "r²SCAN, with Löwdin's projections of the states", "program": "our DFT code", "known_error": "In our tests on 61 crystals, our DFT code and VASP agreed within 0.05 eV on a centre and 1 point on a share nine times in ten, but another choice of orbitals often changes a share by 10 to 60% of itself, and typically moves a centre by 0.1 eV, or by 0.3 for an early metal's d and 0.7 for a metal's p."}, "notes": ["Our DFT code projects the states on free atoms' orbitals, made orthogonal by Löwdin's method, and our own script averages over energy, so counts and shares are approximate.", "A shell's centre is the mean energy of the middle 80% of its filled states, over all its element's atoms, and its marks are the means around their 10% and 90% points. Its count includes its share of the bonds, so a formally empty shell has one too.", "Energies are from the Fermi level, and states are counted down to −12 eV, or −17 for Hf 5d and Si 3p. A shell may have gaps between its marks, so its centre is a mean and needn't be a level. Weight in a distant band can pull a mark far out, and the centre too.", "Densities of states are of both spins, and are converged to about 5%, except beside narrow peaks and in dips. Those at the Fermi level are averaged over about 0.1 eV, so beside a steep edge they take in its tail.", "The rest of the states lies in shells that aren't named, such as most elements' outer s, or in no orbital, as between the atoms. Most metals' empty p shells aren't projected on, so their neighbours' counts and shares take in part of that weight.", "These states are calculated without spin–orbit coupling, which would split Hf 5d."], "values": {"filled_shells": {"Hf 5d": {"electrons_per_atom": 3.3, "centre_eV": -3.02, "lower_mark_eV": -8.1, "upper_mark_eV": -0.5}, "Cu 3d": {"electrons_per_atom": 9.7, "centre_eV": -3.43, "lower_mark_eV": -4.9, "upper_mark_eV": -2.0}, "Si 3p": {"electrons_per_atom": 3.2, "centre_eV": -4.57, "lower_mark_eV": -8.0, "upper_mark_eV": -1.2}}, "states_at_the_fermi_level_per_eV_per_atom": 0.33, "mean_states_per_eV_per_atom_in_ranges_from_the_fermi_level": {"−1.5 to 0 eV": 0.38, "−0.3 to 0 eV": 0.34, "0 to 0.3 eV": 0.37, "0 to 1.5 eV": 0.27}, "shares_at_the_fermi_level_percent": {"Cu 3d": 24, "Hf 5d": 22, "Si 3p": 20, "the rest": 34}, "states_at_the_fermi_level_per_eV_per_atom_of_its_element": {"Hf 5d": 0.67, "Cu 3d": 0.12, "Si 3p": 0.29}}, "structure": {"cell": {"a": 3.692, "c": 8.53}, "sites": [["Hf", "1a", 0, 0, 0], ["Cu", "1b", 0, 0, 0.5], ["Cu", "1d", 0.5, 0.5, 0.5], ["Cu", "4i", 0, 0.5, 0.296], ["Si", "2h", 0.5, 0.5, 0.134]], "relaxed_in": "r²SCAN", "starting_structure": "a calculated one from the Alexandria database"}, "ground_state": {"method": "r²SCAN", "program": "our DFT code", "energy_above_hull_meV_per_atom": 48, "magnetic_order": "none"}, "notes_on_the_results": {"notes": ["Within 1.5 eV of the Fermi level the density of states, per eV and atom and averaged over about 0.1 eV, is highest (0.60) at the lower end of that range. Within 1.5 eV of the Fermi level it is lowest (0.18) at +1.05 eV."]}, "run_times": {"this_property": ["Our DFT code, r²SCAN single point with density of states (9 atoms, 400 k-points, 2,592-point k-mesh for the density of states): 17 s on 16 vCPUs (AMD EPYC)."]}}